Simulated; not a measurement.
{"formula": "YZr3Ru4", "space_group": "R-3m", "property": "Mössbauer parameters", "of": {"nucleus": "99Ru"}, "method": {"name": "r²SCAN", "program": "dft", "known_error": "In our tests its isomer shifts missed 11 measured ones by 0.06 mm/s on average, of a range of 1.9."}, "notes": ["The parameters are for atoms at rest. Velocities are for the γ ray of 89.4 keV. The coupling is eQVzz, for the excited level's tabulated quadrupole moment Q of +231 mb (Stone, IAEA, INDC(NDS)-0833, 2021). A site's number counts its element's sites in the structure's order.", "The isomer shift is against Ru metal, from the density at the nucleus by a straight line that is fitted to the measured shifts of 11 sites. Four of those are complex ions, which we calculated in salts of our own choice. We haven't compared this nucleus's calculated couplings with measured ones."], "values": {"sites": {"Ru1": {"isomer_shift_mm_per_s": -0.08, "quadrupole_coupling_mm_per_s": 0.06, "Vzz_1e21_V_per_m2": 0.79, "asymmetry": 0, "Vzz_axis": "along c (along its bonds to Y and Zr)"}, "Ru2": {"isomer_shift_mm_per_s": -0.09, "quadrupole_coupling_mm_per_s": -0.05, "Vzz_1e21_V_per_m2": -0.63, "asymmetry": 0, "Vzz_axis": "along c (towards a neighbouring Zr)"}}, "mean_isomer_shift_mm_per_s": -0.08}, "structure": {"cell": {"a": 4.653, "c": 22.867}, "sites": [["Y", "3a", 0, 0, 0], ["Zr", "3b", 0, 0, 0.5], ["Zr", "6c", 0, 0, 0.2491], ["Ru", "6c", 0, 0, 0.128], ["Ru", "6c", 0, 0, 0.3787]], "relaxed_in": "r²SCAN", "starting_structure": "a calculated one from the Alexandria database"}, "ground_state": {"method": "r²SCAN", "program": "dft", "energy_above_hull_meV_per_atom": 15, "magnetic_order": "none"}, "notes_on_the_results": {"notes": ["By Löwdin's projections, Ru1's d orbitals hold 7.44 electrons, and dxy + dx²−y² − (dxz + dyz)/2 − dz² is −0.04, with z along the axis of Vzz; Ru2's d orbitals hold 7.48 electrons, and dxy + dx²−y² − (dxz + dyz)/2 − dz² is +0.05, with z along the axis of Vzz. These counts move charge from anions to cations, so they compare only between sites with like neighbours, and to about 0.03 electron. A positive imbalance makes Vzz more positive, but uneven p orbitals, which aren't counted, often outweigh it."]}, "run_times": {"this_property": ["r²SCAN single point with electric field gradients (8 atoms, 2,916 k-points): 14 s on 16 vCPUs (AMD EPYC).", "r²SCAN single point with electric field gradients (8 atoms, 1,372 k-points): 23 s on 4 vCPUs (AMD EPYC).", "r²SCAN single point (8 atoms, 784 k-points): 22 s on 4 vCPUs (AMD EPYC).", "Together these used 6.7 vCPU-minutes."]}}